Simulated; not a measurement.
{"film": "amorphous In–Zn oxide (In:Zn = 1:1)", "defect": "one added H", "series": "Added H atoms in amorphous In–Zn oxide (In:Zn = 1:1), from site to site", "method": "Plane-wave PAW DFT in our DFT code, at the one k-point (¼, ¼, ¼) and at the film's own fixed lattice. r²SCAN found the structures, with the middle of a smooth cutoff at 330 eV in the searches and then at 540 eV. HSE06, DD-PBE0 and HISS are single points at those structures, at 510 eV. DD-PBE0 has 1/ε∞ = 0.248 of exact exchange, by the film's calculated ε∞, and HISS is a double range-separated hybrid. An even number of electrons was relaxed without spin, and then tested for a lower magnetic state in r²SCAN, but in the hybrids only at saddles with a narrow gap. \"HSE06, relaxed\" is no single point, but has each structure converged again in HSE06. At each charge DFT relaxed starting structures about the site, and for a full shell that stayed there a learned potential proposed more. The lowest form at the site was taken, which needn't be the lowest in the cell. Where hops were searched, it then settled, step by step, into any lower minimum that it reaches with its electrons kept, either over less than 0.2 eV or, if that minimum is no hop away, by a way no higher than its lowest hop. Values are for the settled form unless they say otherwise. H was searched throughout one sphere, of radius 3.5 Å about an O, so its forms lie at different places. At +1 it's a hydroxyl. At −1 it was searched as H⁻ on metal, and separately as a hydroxyl beside two electrons that metals trap within 4.2 Å of the H, and a level takes the lower of those in each method unless it says otherwise. That second search mostly began by drawing two metals together as the O between them made way. It had no learned potential, hops or settling, so how fast its form arises is unknown, and charge 0 wasn't started from it. A formation energy has the Fermi level at the conduction edge, counts O from ½O₂ and H from ½H₂ at rest, and has Kumagai and Oba's correction for a charge's images. A level (q/q′) is the Fermi level at which those charges tie. Levels are counted from the same method's conduction edge in the perfect cell, with its atoms at rest, so a negative one is in the gap and a positive one in the band. That edge is at Γ, from a 2×2×2 mesh. Electrons that spread over more than a quarter of the atoms are the band's, and give no value. Atoms' shares and charges, lengths and harmonic wavenumbers are r²SCAN's. A free energy adds the ideal gas and three modes for each atom that comes or goes, and no other change in the film's vibrations or edges. To see whether the glass itself had relaxed, each full shell's form was undone, with any missing O put back in the best of up to 25 holes. A form one hop away wasn't, and may include such a gain. It's the end of one of the lowest few hops, and others may end lower. In, Ga and Zn count as bonded to O within 2.65, 2.35 and 2.5 Å, and to H within 2.45, 2.2 and 2.25. A bond to O is broken or made if it passes that by 0.15 Å on both sides. Coordinates are in Å from the O, the vacant site, the H or the middle of two H.", "film's_making": "The film is modelled by 7 cubic, periodic and stoichiometric cells of 162 atoms, with no surface and no hydrogen of their own. A learned potential cooled each from a melt, at 10 K/ps from 1,900 to 700 K, at no pressure. 5 more of this film's cells were dropped for beginning to crystallise. r²SCAN relaxed the cells to zero pressure, though a cube keeps a shear stress of about 1 GPa, and aged them: it put a vacancy (neutral, and +2) or a proton at each O, or a hydride beside each metal atom, relaxed, undid that and relaxed again, and kept any form that was over 0.04 eV lower with no O–O or metal–metal bond. A wider search can still find lower ones. A sputtered or ALD film isn't made so, and its structure may differ.", "known_errors": "At 34 sites r²SCAN's search was repeated with twice the effort and another seed. Of their 60 forms, 49 kept their energy within 0.05 eV. Seven came out lower, by up to 0.4 eV (about 30% of r²SCAN's gap), and four higher, by up to 0.75. Forms in five compositions were relaxed again in cells eight times as large, in r²SCAN at the lower cutoff and with no new search. Some bare vacancies then gave their electrons to the band, and fell by 0.4 to 1.5 eV (30% of r²SCAN's gap or more), so the small cell can hold forms that a film wouldn't. They were all three neutral ones whose filled level lay within 0.3 eV of the conduction edge, three of 13 from there to 0.7, and seven of nine at +1 within 0.6, but none of 13 deeper forms. With electrons kept at the defect, 39 levels moved by 0.05 eV (root mean square; 4% of that gap), and 81 formation energies by 0.06, but 20 others, in which more than five atoms move over 0.5 Å, by 0.18 (15%). At the same structures, 16 r²SCAN levels differed in VASP by 0.04 eV, and 40 formation energies by 0.07 (root mean squares; 3 and 5% of the gap). From each method's conduction edge, 29 levels lay on average 0.57 eV higher in r²SCAN than in the RPA with G₀W₀'s edge, and 0.40 higher in HSE06 (19 and 14% of G₀W₀'s gap). DD-PBE0's and HISS's differed from the RPA's by 2 and 5% of it (root mean squares), though their gaps are 17% wider. Those tests were made before the hydroxyl was searched at −1. With about twice the starts its energy stayed within 0.05 eV at 17 of 24 sites, fell at six, by up to 0.3 eV (about 25% of r²SCAN's gap), and rose at one, by 0.4. A site then also starts from the whole cell's other minima, which lowered about one in eight, by a median of 0.3 eV and up to 1.2. Others may be missed by as much. In cells eight times as large, 20 forms with two electrons trapped beside one H were relaxed again too. Five of the nine whose filled level lay over r²SCAN's conduction edge or within 0.3 eV of it gave them to the band, but none of 11 deeper ones. With their electrons kept, their levels moved by 0.05 eV (root mean square; 3% of r²SCAN's gap). With the hydroxyl, 13 r²SCAN levels differed in VASP by 0.02 eV (2% of the gap), and 11 lay on average 0.57 eV over the RPA's, HSE06's 0.36 over, DD-PBE0's 0.04 under and HISS's 0.06 over (19, 12, 1 and 2% of G₀W₀'s gap). The correction for images puts its whole charge at the H, which by a model of two point charges lowers its level by about 0.02 eV.", "lab_check": "We found no measured thermodynamic level or formation energy of this defect in an amorphous film, so those and their trends with composition are unchecked. r²SCAN and HSE06 make H a shallow donor in crystalline ZnO, In₂O₃ and β-Ga₂O₃, as H or muonium is observed to be, while DD-PBE0 and HISS put its (+1/−1) level 0.3 eV under β-Ga₂O₃'s conduction edge. In dense amorphous InGaZnO₄ each method makes the lowest H⁺ stabler than the lowest H⁻ up to the conduction edge, in all eight cells, and in HSE06 no neutral atom was stable at any of 58 sites, as measured carriers and muons imply. A hydroxyl beside two trapped electrons, which was searched after that check, is stabler than the cell's lowest H⁺ at the edge in one of them in DD-PBE0 and HISS, and in none in r²SCAN or HSE06. With no bar set, H⁻'s filled level there (at the 50 or so sites where it stood out from the valence band) was on average 27% shallower in HSE06 than a measured state that grows with H but may be OH's, and 3 to 6% deeper in HISS and DD-PBE0. Five of hydrogen's harmonic wavenumbers in crystalline ZnO and In₂O₃ were 5.3% from measured ones in r²SCAN (root mean square, with the stretches' anharmonicity taken out), which just misses our bar of 5%. HSE06's gap of amorphous InGaZnO₄ is 21% under measured ones, and DD-PBE0's and HISS's are 8 to 9% over.", "cell": {"atoms": "In36 Zn36 O90", "side_Å": 12.82, "film's_density_g/cm³": 6.32}, "site": "cell 1, site 74, an O that was chosen at random, apart from its cell's others", "cell's_gap_eV": {"r²SCAN": 1.0, "HSE06": 2.09, "DD-PBE0": 2.76, "HISS": 2.97, "HSE06, relaxed": 2.17}, "calculated_static_permittivity_in_the_correction": 14.6, "charges": [{"charge": "+1", "starting_structures": "54, of which 9 went to another place or bonding", "hydrogen_is": "a hydroxyl", "hydrogen": [{"nearest_O_Å": 1.005, "next_O_Å": 1.72, "between_those_O_Å": 2.69, "nearest_O's_metals": "In at 2.09 Å (5 O), Zn at 2.21 Å (5 O), In at 2.24 Å (6 O)", "Bader_charge_e": 0.62}], "from_the_chosen_site_Å": 1.29, "film's_change": {"furthest_move": "Zn by 1.16 Å", "move_over_0.5_Å": "1 Zn, 3 In and 6 O", "bonds_broken": "4 In–O and 3 Zn–O", "bonds_made": "3 In–O and 2 Zn–O"}, "atoms_within_3.5_Å_xyz": "H 0.00 0.00 0.00; O 0.08 0.94 -0.33; O 0.39 -1.51 0.73; In 0.12 2.07 1.43; O 0.10 -1.10 -2.45; In 1.38 0.82 -2.15; In 1.28 -2.17 -1.06; Zn -1.58 1.59 -1.65; Zn 1.06 -1.02 2.49; O -2.67 0.02 -1.33; O 2.70 -0.64 -1.20; Zn -1.06 -2.76 1.09; O -2.14 1.88 1.45; O 0.87 0.92 3.05", "H's_wavenumbers_cm⁻¹": [2962, 1250, 911], "formation_energy_eV": {"r²SCAN": -1.24, "HSE06": -0.99, "DD-PBE0": -0.7, "HISS": -0.44, "HSE06, relaxed": -0.99}, "of_which_the_images'_correction_in_r²SCAN_eV": 0.08}, {"charge": "0", "searched_without": "any start from the hydroxyl beside trapped electrons, which with one electron may be a form too, and the lowest", "starting_structures": "2, of which 2 gave electrons to the conduction band", "no_form": "r²SCAN found none here, and the hybrids weren't tried."}, {"charge": "−1", "searched_as": "H⁻ on metal", "starting_structures": "45, of which 12 gave electrons to the conduction band and 1 went to another place or bonding", "hydrogen_is": "H on metal", "hydrogen": [{"nearest_O_Å": 2.623, "its_metals": "In at 1.81 Å (4 O)", "Bader_charge_e": -0.43}], "from_the_chosen_site_Å": 3.07, "film's_change": {"furthest_move": "O by 0.58 Å", "move_over_0.5_Å": "1 O", "bonds_broken": "1 In–O", "bonds_made": "1 In–O"}, "atoms_within_3.5_Å_xyz": "H 0.00 0.00 0.00; In -1.08 1.45 0.02; Zn 1.41 -0.08 -1.81; Zn 1.98 -1.33 1.02; O 1.76 -1.73 -0.90; O 0.45 2.43 1.15; Zn 0.43 1.01 2.51; O 0.80 -0.91 2.47; O -0.31 0.32 -2.81; O 1.96 1.73 -1.21; O -2.79 0.60 -0.78; O -1.32 -2.67 0.53; O -1.71 0.33 2.49; In 0.10 -3.00 -1.05; In -1.31 -1.79 2.36; O -1.49 -2.19 -2.19; O -0.90 3.00 -1.53; In 2.94 1.81 0.59", "H's_wavenumbers_cm⁻¹": [1481, 640, 595], "highest_filled_Kohn–Sham_level_with_over_8%_on_H,_where_near_or_over_the_valence_edge_eV": {"r²SCAN": -0.63, "HSE06": -1.51, "DD-PBE0": -2.17, "HISS": -2.27, "HSE06, relaxed": -1.54}, "formation_energy_eV": {"r²SCAN": 1.13, "HSE06": 1.03, "DD-PBE0": 0.73, "HISS": 0.67, "HSE06, relaxed": 1.0}, "of_which_the_images'_correction_in_r²SCAN_eV": 0.1, "to_add_for_a_free_energy_eV": {"for its H, against 0.05 bar of H₂": {"100 °C": 0.28, "250 °C": 0.4}}}, {"charge": "−1", "searched_as": "a hydroxyl beside two trapped electrons", "starting_structures": "94, of which 62 gave electrons to the conduction band and 1 trapped their charge elsewhere in the film", "hydrogen_is": "a hydroxyl", "hydrogen": [{"nearest_O_Å": 0.979, "next_O_Å": 2.26, "between_those_O_Å": 3.13, "nearest_O's_metals": "In at 2.27 Å (6 O), In at 2.31 Å (5 O), In at 2.41 Å (5 O)", "Bader_charge_e": 0.59}], "trapped_electrons": {"of_the_highest_filled_level": "Zn with 3 O has 17% (and gains 0.52 e), In with 4 O has 12% (and gains 0.45 e), Zn with 3 O has 9% (and gains 0.23 e)", "closest_of_those_metals": "Zn–Zn at 2.71 Å, against 3.05 in the perfect film"}, "from_the_chosen_site_Å": 3.14, "film's_change": {"furthest_move": "O by 3.10 Å", "move_over_0.5_Å": "7 O, 1 Zn and 1 In", "bonds_broken": "6 In–O and 4 Zn–O", "bonds_made": "8 In–O and 1 Zn–O"}, "atoms_within_3.5_Å_xyz": "H 0.00 0.00 0.00; O -0.26 0.91 -0.24; O -0.65 -2.02 0.78; O 1.83 -1.33 -0.63; In -2.18 0.14 -1.48; In 1.84 1.83 -0.56; In -1.49 1.69 1.49; Zn 0.58 -2.81 -0.46; O -0.23 0.36 2.90; O -2.87 0.39 0.51; O 2.57 0.95 1.26; Zn 2.79 -0.98 0.97; O 1.67 1.23 -2.47; In 0.03 -1.83 2.73; O -1.18 -0.01 -3.28", "H's_wavenumbers_cm⁻¹": [3534, 964, 733], "trapped_electrons'_Kohn–Sham_level_eV": {"r²SCAN": -0.48, "HSE06": -1.07, "DD-PBE0": -1.71, "HISS": -1.6, "HSE06, relaxed": -1.05}, "formation_energy_eV": {"r²SCAN": 0.82, "HSE06": 0.71, "DD-PBE0": 0.41, "HISS": 0.49, "HSE06, relaxed": 0.69}, "of_which_the_images'_correction_in_r²SCAN_eV": 0.06, "relaxed_at_+1,_in_r²SCAN_at_the_lower_cutoff": {"over_the_form_given_at_+1_eV": 0.51, "film's_furthest_atom_from_its_first_place_Å": 2.99}}], "level_(+1/−1)_from_the_conduction_edge_eV": {"r²SCAN": 1.03, "HSE06": 0.85, "DD-PBE0": 0.55, "HISS": 0.46, "HSE06, relaxed": 0.84}, "that_level_with_each_form_at_−1_eV": {"searched as H⁻ on metal": {"r²SCAN": 1.19, "HSE06": 1.01, "DD-PBE0": 0.71, "HISS": 0.55, "HSE06, relaxed": 0.99}, "searched as a hydroxyl beside two trapped electrons": {"r²SCAN": 1.03, "HSE06": 0.85, "DD-PBE0": 0.55, "HISS": 0.46, "HSE06, relaxed": 0.84}}, "stable_charge_at_the_conduction_edge,_before_any_hop": {"r²SCAN": "+1", "HSE06": "+1", "DD-PBE0": "+1", "HISS": "+1", "HSE06, relaxed": "+1"}, "those_methods_agree_on_it": true, "repeats": [{"method": "Exact exchange with RPA correlation in our DFT code, on r²SCAN's orbitals, with a screening cutoff of 200 eV and at the same k-point and structures. The program warns of so coarse a mesh, but in one InGaZnO₄ cell a 2×2×2 one moved a level and two barriers by under 0.01 eV (about 1% of a barrier). The gap and the edge are G₀W₀'s, on r²SCAN, with a 2×2×2 mesh and a screening cutoff of 100 eV, and the images' correction is r²SCAN's.", "cell's_gap_eV": 2.43, "level_(+1/−1)_with_the_first_form_at_−1,_from_the_conduction_edge_eV": 0.65}], "notes": ["At charge +1, the film doesn't go back once the defect is undone, but in r²SCAN stays 0.07 eV over where it began.", "In the second form at −1, the film doesn't go back once the defect is undone, but in r²SCAN stays 0.49 eV over where it began."], "note_on_the_runs": "A run of rough relaxations has up to four, with the time of all and the steps of the longest.", "run_times": ["rough r²SCAN relaxations of a search, in our DFT code, 31 runs (162 to 163 atoms): 45 to 463 s each on 8 vCPUs (AMD EPYC).", "relaxations with a learned potential, and not DFT, 2 runs (163 atoms): 3 s each on one shared H100.", "r²SCAN relaxation and single point, in our DFT code, 6 runs (162 to 163 atoms): 146 to 714 s each on 8 vCPUs (AMD EPYC, Intel Xeon).", "single points in HSE06, DD-PBE0, HISS, with the search for lower states, in our DFT code, 3 runs (162 to 163 atoms): 35 to 38 s each on one H200.", "HSE06 relaxation and single point, in our DFT code, 3 runs (162 to 163 atoms): 19 to 21 s each on one H200.", "r²SCAN force constants by finite differences, in our DFT code, 3 runs (163 atoms): 186 to 1,298 s each on 8 vCPUs (AMD EPYC, Intel Xeon).", "the molecule H₂ in each method, in our DFT code (2 atoms): 56 s on one H200.", "rough r²SCAN relaxations of a search, in our DFT code, 26 runs (162 to 163 atoms): 172 to 1,912 s each on 4 vCPUs (AMD EPYC, Intel Xeon).", "single points in HSE06, DD-PBE0, HISS, with the search for lower states, in our DFT code (163 atoms): 42 s on one H100.", "HSE06 relaxation and single point, in our DFT code (163 atoms): 30 s on one H100.", "single point with r²SCAN, then GW, in our DFT code (162 atoms): 35 s on one H200.", "single point with r²SCAN, then the RPA, in our DFT code, 2 runs (163 atoms): 82 to 84 s each on one H200.", "rough r²SCAN relaxations of a search, in our DFT code (162 atoms): 13 s on one H200.", "r²SCAN relaxation and single point, in our DFT code (162 atoms): 11 s on one H200.", "single points in r²SCAN, HSE06, DD-PBE0, HISS, with the search for lower states, in our DFT code (162 atoms): 113 s on one H200.", "single points in HSE06, with the search for lower states, in our DFT code (162 atoms): 45 s on one H200."]}